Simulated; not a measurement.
{"defect": "Al in place of Ga", "passivant": "H", "place": "0.4 Å into the amorphous InGaZnO₄ from interface 1, amorphous InGaZnO₄ under amorphous Al₂O₃", "stack": "amorphous Al₂O₃ on amorphous InGaZnO₄", "series": ["H beside Al on the Ga site of amorphous InGaZnO₄ in a stack of amorphous Al₂O₃ on amorphous InGaZnO₄, by its depth at interface 1, amorphous InGaZnO₄ under amorphous Al₂O₃"], "model": "The clean cell has 270 atoms and is 11.0 × 11.0 Å in the plane. It repeats 14 Å of amorphous InGaZnO₄ and 11 Å of amorphous Al₂O₃, with no vacuum. The periodic stack has 14 Å of amorphous InGaZnO₄ and 11 Å of amorphous Al₂O₃, with two abrupt interfaces and no hydrogen. Both glasses were melted and quenched together, with walls to keep their cations from mixing, on the learned potential NEP89, and then annealed on the learned potential PET-MAD, while a restraint kept the layers from polarising along the normal. This one was chosen from 8 that r²SCAN relaxed, by their energies, gaps, built-in fields and odd coordinations. r²SCAN aged it by keeping whichever of 630 local disturbances lowered it, and relaxed its atoms and its period at a fixed area. The disorder of so small a cell leaves a built-in field of about 0.4 V/nm in the amorphous InGaZnO₄, in r²SCAN. It is one model of many possible local structures.", "method": "Plane-wave PAW DFT in our DFT code, with waves that fade out about a cutoff of 510 eV and end at 561, the one k-point (¼, ¼, ¼) and 0.01 eV of Gaussian smearing. The meta-GGA r²SCAN and the screened hybrid HSE06 each relaxed all the atoms, at a fixed lattice. The learned potential PET-MAD, which knows no charge, relaxed 52 starts of the bare defect and 80 with the passivant, and proposed their forms. Rough neutral single points, and then the relaxed states' orbitals, suggested which charges could be stable with the Fermi level between about 0.0 and 4.2 eV on HSE06's scale below. No charge past ±4 was tried, nor past ±2 in a cell that differs from the clean one only by an O atom or an added H. r²SCAN relaxed the likeliest forms, and any that were built by rule, with the charge +2, +1, 0 or −1 when bare and +1 or 0 with the passivant. In each charge that the bare defect or the passivated one held, it also relaxed any new form among the lowest two that another learned potential found from those forms and 32 or more distortions. For the bare and the passivated defect that search had two rounds, whose starts and forms are counted together, repeats included. The second had more and other distortions, and handed up to twice as many forms to r²SCAN. HSE06 relaxed the lowest of them, and further starts. Each charge's lowest state was then solved again with a free spin and a search for lower electronic states. A charge counts only if it stays at the defect, and its periodic images are removed by this study's own solution of Komsa and Pasquarello's model for layered dielectrics. The single points are only of the charges that HSE06 holds. So small a cell can't show a shallow level. A layer's band edges are calculated apart, in the same functional on a k-mesh, and lined up by the potential at its inner atoms. They are the bulk material's, and lack a thin layer's confinement, though a monolayer's are those of the lone sheet. A crystal's have r²SCAN's shift from spin–orbit coupling, which nothing else has, and a glass's lie in the tails of its bands. No energy has vibrations or temperature.", "known_errors": "Against 10 measured activation energies of H₂'s reaction with dangling bonds and of the H's loss, with zero-point terms, HSE06 was 0.35 eV off on average (16% of their size). That missed our marks, but beat predicting no change between like cases. The others' mean misses were: HISS 0.36 eV (17%), r²SCAN 0.39 eV (18%). At the Si and Ge of a channel, its barriers counted from H₂ in the gas were on average 0.33 eV too low (21%), and its energies to free an H atom 0.48 eV too high (18%). Some of the measured barriers count from H₂ dissolved in the oxide, which could move that first error by 0.1 eV (6%) either way. Those are all in Si, SiGe, SiC or SiO₂, and no other material's, passivant's or step's energy was checked. r²SCAN's anharmonic X–H stretches were on average 2.6% from 12 measured ones, some of them on free surfaces. That failed our check, as it did no better between like cases than predicting no change. Against 10 measured levels of dangling bonds at Si and SiC under SiO₂, HSE06 was 0.58 eV off on average (28% of the gap). That failed our check, as it did no better between like cases than predicting no change. On Si its +1/0 levels were on average 0.31 eV too low (28%), and its 0/−1 levels 0.13 eV too high (12%). On SiC those of a C adatom over a second-layer C, which may not be the measured centre, were 2.01 eV too high (62%). Against 46 measured levels of main-group defects in bulk crystals, placed in the middle of such stacks' channels, HSE06 gave a value for 43, and was 0.13 eV off on average (7% of the gap). That missed our marks, but beat predicting no change between like cases. Against 24 measured levels of transition metals placed likewise, HSE06 was 0.18 eV off on average (13% of the gap). That passed our check. Against 9 measured levels in insulators, which are less surely assigned, HSE06 gave a value for 7, and was 0.54 eV off on average (8% of the insulator's calculated gap), mostly too low. That missed our marks, but beat predicting no change between like cases. Against 36 measured valence offsets at insulators, HSE06 was 0.73 eV off on average (36% of their size), mostly too low. That missed our marks, but beat predicting no change between like cases. HSE06's isotropic hyperfine couplings were a median of 22% from 9 measured ones. That missed our marks, but beat predicting no change between like cases. This stack's HSE06 barrier for holes from amorphous InGaZnO₄ into amorphous Al₂O₃, as a mean over its interfaces, is 1.21 eV (127%) under one laboratory's measurement, and has the opposite sign, so which side's band edge is the higher is probably wrong here. A 4×4 k-mesh moved r²SCAN's formation energies of seven defects by up to 0.03 eV (about 1%) in a stack on Si that is 12 Å wide, and a Si vacancy's by 0.18 eV (about 5%) in one of 11 Å. The search for forms had one round unless the method says two, and it can miss a lower one, above all in a glass. After one round, a harder search put some charge over 0.1 eV lower in r²SCAN in 18 of 70 random defects, by 0.55 eV on average (19% of those formation energies) and up to 1.3. After two, a third round did so in 8 of 50 others, by 0.47 eV on average (23% of those formation energies) and up to 1.0. A state with fewer than two unpaired electrons had our DFT code's light search for lower electronic states, and its standard one lowered none of 180 such states. In 139 defects, VASP's r²SCAN levels on the same structures differed by 0.02 eV on average (0.8% of the first layer's HSE06 gap). In 73 cases drawn at random, a wider search from another seed found a passivated form over 0.1 eV lower in r²SCAN for 21, by up to 3.44 eV (74% of its binding energy). In 69 cases, VASP's r²SCAN binding energy on the same structures differed by 0.03 eV on average (0.5%).", "notes": ["The lone interstitial: In HSE06's charge +1 it brings the new bonds Ga18–O129, In24–O110, In24–O231, In37–O72, In37–O218, In39–O117, Zn41–O258, Zn43–O85, Zn44–O104 and O90–H271. In HSE06's charge +1 the stack has rebonded well beyond the defect, and an atom over 5 Å away has moved by over 1 Å. Its energy and levels include that rearrangement.", "In HSE06 the valence band of amorphous Al₂O₃ reaches into the gap of amorphous InGaZnO₄, to 0.39 eV, so a level or a Fermi level under that lies in that band.", "Bare: None of the other charges that were tried gave HSE06 a deep level in that range. This cell can't show a shallow level.", "With the passivant: Other charges were tried only in r²SCAN, which gave none that HSE06 took up. This cell can't show a shallow level."], "conventions": "Edges, levels and orbitals count from each functional's own valence edge of amorphous InGaZnO₄, where that layer comes nearest to the bare defect, though a lone interstitial inside that layer counts from the edge at its own place. A built-in field makes that edge vary with depth, which moves any energy that changes the charge. A binding energy is what it takes to remove the passivant, and a reaction energy is negative where passivation gives energy off. An energy at an edge or at mid-gap has the Fermi level there in amorphous InGaZnO₄, and each defect in its lowest held charge. Atoms keep their numbers in the clean stack, added ones follow those, and z runs across the layers. Each near atom is at its periodic image nearest the defect, so a bond may cross the cell's edge. An IAO charge is an atom's charge in our DFT code's intrinsic atomic orbitals.", "band_edges_eV": {"HSE06": {"amorphous InGaZnO₄": {"valence": 0.0, "conduction": 2.62}, "amorphous Al₂O₃": {"valence": 0.39, "conduction": 5.83}}, "HISS": {"amorphous InGaZnO₄": {"valence": 0.0, "conduction": 3.55}, "amorphous Al₂O₃": {"valence": 0.33, "conduction": 6.83}}, "TASK": {"amorphous InGaZnO₄": {"valence": 0.0, "conduction": 2.47}, "amorphous Al₂O₃": {"valence": 0.29, "conduction": 6.41}}, "r²SCAN": {"amorphous InGaZnO₄": {"valence": 0.0, "conduction": 1.51}, "amorphous Al₂O₃": {"valence": 0.36, "conduction": 4.74}}}, "binding_energy_eV": {"against a free H atom": {"at the valence edge": {"HSE06": 5.99, "HISS": 6.54, "r²SCAN": 5.14}, "at mid-gap": {"HSE06": 4.68, "HISS": 4.76, "r²SCAN": 4.38}, "at the conduction edge": {"HSE06": 3.37, "HISS": 2.98, "r²SCAN": 3.63}}}, "reaction_energy_at_mid-gap_eV": {"exchanging atoms with H₂ molecules": {"HSE06": -2.41, "HISS": -2.5, "r²SCAN": -2.05}}, "effect on the gap of amorphous InGaZnO₄": {"bare, it is neutral across the gap; with the passivant, it has the charge +1 across the gap, as a fixed charge or an ionised donor": ["HSE06", "HISS", "r²SCAN"]}, "lowest_held_charges_as_the_Fermi_level_rises_through_that_gap": {"bare": {"HSE06": ["0"], "HISS": ["0"], "TASK": ["0"], "r²SCAN": ["0"]}, "passivated": {"HSE06": ["+1"], "HISS": ["+1"], "r²SCAN": ["+1"]}}, "charge_transition_levels_eV": {"bare": "No deep level was found.", "passivated": "No deep level was found."}, "agreement_of_the_functionals": {"spread_of_the_binding_energy_at_mid-gap": "0.38 eV, or 8% of HSE06's binding energy", "all_give_the_reaction_with_the_elements_one_sign": true, "all_give_one_effect_on_the_gap": true}, "bare_at_mid-gap_in_HSE06": [{"charge": "0", "net_spin_moment_mu_B": 0, "atoms": [{"atom": "Al271", "bonds_angstrom": {"O264": 1.756, "O84": 1.772, "O260": 1.851, "O138": 1.858}, "bond_angles_degrees": [95.1, 96.5, 100.8, 117.7, 120.6, 125.4], "iao_charge": 1.25}], "new_bonds_angstrom": {"O84–Al271": 1.77, "O138–Al271": 1.86, "O260–Al271": 1.85, "O264–Al271": 1.76}, "largest_move_of_a_host_atom_angstrom": {"within 5 Å": 0.11, "beyond": 0.03}, "included_correction_for_periodic_images_eV": 0.0}], "passivated_in_HSE06": [{"charge": "+1", "net_spin_moment_mu_B": 0, "atoms": [{"atom": "Al271", "bonds_angstrom": {"O264": 1.745, "O84": 1.778, "O260": 1.815, "O138": 1.857}, "bond_angles_degrees": [92.7, 96.0, 103.1, 110.8, 128.0, 128.5], "iao_charge": 1.29}, {"atom": "H272", "bonds_angstrom": {"O84": 0.966}, "iao_charge": 0.38}, {"atom": "Ga7", "bonds_angstrom": {"O225": 1.834, "O102": 1.93, "O119": 1.933, "O117": 1.949, "O83": 2.044}, "iao_charge": 1.12, "iao_charge_in_the_clean_stack": 1.17}, {"atom": "O84", "bonds_angstrom": {"H272": 0.966, "Al271": 1.778, "Zn59": 2.077}, "bond_angles_degrees": [104.0, 104.0, 109.4], "iao_charge": -0.88, "iao_charge_in_the_clean_stack": -0.89}, {"atom": "In31", "bonds_angstrom": {"O130": 2.02, "O70": 2.052, "O112": 2.064, "O206": 2.244}, "bond_angles_degrees": [83.0, 93.2, 94.8, 96.4, 119.7, 143.9], "iao_charge": 1.26, "iao_charge_in_the_clean_stack": 1.25}, {"atom": "O117", "bonds_angstrom": {"Ga8": 1.867, "Ga7": 1.949, "In25": 2.308}, "bond_angles_degrees": [92.7, 99.1, 105.7], "iao_charge": -0.8, "iao_charge_in_the_clean_stack": -0.82}], "new_bonds_angstrom": {"Ga7–O83": 2.04, "Ga7–O117": 1.95, "Ga8–O130": 2.19, "O84–Al271": 1.78, "O84–H272": 0.97, "O138–Al271": 1.86, "O260–Al271": 1.82, "O264–Al271": 1.74}, "broken_bonds_angstrom": {"Ga7–O84": 3.51, "In31–O117": 2.59}, "largest_move_of_a_host_atom_angstrom": {"within 5 Å": 1.3, "beyond": 0.32}, "included_correction_for_periodic_images_eV": 0.06, "near_atoms_angstrom": {"O84": [0.49, -0.71, 0.02], "H272": [1.03, -0.1, -0.49], "Al271": [-1.03, 0.1, 0.49], "O138": [-1.64, 0.14, -1.26], "O264": [-1.29, 1.79, 0.82], "Zn59": [-0.11, -2.13, -1.36], "O260": [-1.78, -0.72, 1.92], "O225": [1.98, 1.65, 1.3], "O102": [2.27, 1.09, -1.8], "O115": [0.69, -0.1, 3.07], "Zn44": [-2.48, 1.99, -0.93], "O241": [0.83, -1.23, -2.99], "Ga7": [3.11, 1.61, -0.15], "Ga3": [-3.27, -0.84, -1.39], "Al178": [-1.36, 2.58, 2.39], "Al157": [-0.98, -0.11, 3.65], "Ga2": [2.51, -0.39, -2.95], "O112": [0.68, -3.79, -0.87], "O119": [4.17, 0.01, 0.08], "O268": [-4.12, -0.97, 0.2], "O117": [2.72, 3.49, -0.48], "In25": [1.76, 3.78, 1.6], "O70": [0.64, 4.16, -2.7], "O83": [4.87, 2.4, 0.53], "In31": [1.67, -5.44, -1.62], "O206": [1.96, -4.5, -3.64], "Ga8": [4.45, 4.19, -0.34], "O130": [3.5, -4.93, -0.94]}}], "hydrogen's_vibrations_in_r²SCAN": {"charge": "+1", "stretches_with_only_that_bond's_atoms_moving_per_cm": [{"bond": "O84–H272", "length_angstrom": 0.97, "with_H": {"harmonic": 3657, "anharmonic_fundamental": 3451}, "with_D": {"harmonic": 2662, "anharmonic_fundamental": 2553}}], "harmonic_modes_of_its_H_with_all_other_atoms_held_per_cm": [661, 901, 3551], "their_zero_point_energy_eV": {"H": 0.317, "D": 0.224}}, "higher_forms_with_the_passivant": {"charge +1": {"r²SCAN": [{"eV_higher": 0.86, "net_spin_moment_mu_B": 0, "new_bonds_angstrom": {"Zn44–O104": 2.26, "O84–Al271": 1.77, "O138–Al271": 1.85, "O259–H272": 0.97, "O260–Al271": 1.85, "O264–Al271": 1.75}, "broken_bonds_angstrom": {"Ga12–O259": 2.65}}, {"eV_higher": 0.95, "net_spin_moment_mu_B": 0, "new_bonds_angstrom": {"Ga6–O258": 1.92, "O84–Al271": 1.79, "O138–Al271": 2.02, "Al146–O213": 2.22, "O259–H272": 0.98, "O260–Al271": 1.9, "O264–Al271": 1.87, "O266–Al271": 1.98}, "broken_bonds_angstrom": {"Ga6–O266": 3.51, "Ga12–O259": 2.65}}, {"eV_higher": 1.2, "net_spin_moment_mu_B": 0, "new_bonds_angstrom": {"Ga6–O258": 1.92, "Zn44–O104": 2.25, "O84–Al271": 1.78, "O138–Al271": 1.98, "O260–Al271": 1.88, "O264–Al271": 2.03, "O264–H272": 1.0, "O266–Al271": 1.91}, "broken_bonds_angstrom": {"Ga6–O266": 3.49, "Zn44–O264": 2.5}}, {"eV_higher": 1.25, "net_spin_moment_mu_B": 0, "new_bonds_angstrom": {"In39–O117": 2.27, "Zn43–O85": 2.2, "Zn44–O104": 2.07, "O84–Al271": 1.78, "O138–Al271": 1.79, "Al178–O199": 1.97, "O260–Al271": 1.83, "O264–Al271": 1.84, "O264–H272": 0.98}, "broken_bonds_angstrom": {"In38–O138": 2.98, "In39–O72": 3.16, "Zn43–O104": 2.63, "Zn44–O264": 2.94, "Al150–O199": 2.71}}, {"eV_higher": 1.3, "net_spin_moment_mu_B": 0, "new_bonds_angstrom": {"Zn44–O104": 2.12, "O84–Al271": 1.76, "O138–Al271": 1.81, "O260–Al271": 1.82, "O264–Al271": 1.86, "O264–H272": 0.99}, "broken_bonds_angstrom": {"In38–O138": 2.69, "Zn44–O264": 2.72}}, {"eV_higher": 1.51, "net_spin_moment_mu_B": 0, "new_bonds_angstrom": {"O84–Al271": 1.77, "O98–Al182": 2.01, "O115–H272": 0.99, "O138–Al271": 1.82, "Al146–O213": 1.97, "Al157–O230": 2.26, "Al192–O216": 1.98, "O260–Al271": 1.85, "O264–Al271": 1.76}}, {"eV_higher": 1.55, "net_spin_moment_mu_B": 0, "new_bonds_angstrom": {"Zn44–O104": 2.27, "O84–Al271": 1.75, "O138–Al271": 1.81, "O260–Al271": 1.86, "O260–H272": 0.98, "O264–Al271": 1.74}, "broken_bonds_angstrom": {"Zn44–O264": 2.47, "O98–Al154": 2.54, "Al157–O260": 2.73, "Al192–O260": 2.42}}]}}, "charges_tried_and_not_held_with_the_passivant": {"r²SCAN": {"0": "an electron lay in the stack's own empty states, wholly or in part"}}, "run_times": ["r²SCAN relaxation in our DFT code, 54 runs (270 to 271 atoms): 71 to 849 s each on 16 vCPUs (AMD EPYC, Intel Xeon).", "search of the defect's forms with the learned potential PET-MAD, 6 runs (270 to 271 atoms): 236 to 648 s each on 16 vCPUs (AMD EPYC).", "r²SCAN single point with a search for lower states in our DFT code, 7 runs (270 to 271 atoms): 125 to 296 s each on 16 vCPUs (AMD EPYC, Intel Xeon).", "r²SCAN rough single points on the proposed forms in our DFT code, 14 runs (270 to 271 atoms): 41 to 165 s each on 16 vCPUs (AMD EPYC).", "relaxations with a learned potential, and not DFT, 11 runs (270 to 271 atoms): 7 to 23 s each on one shared H100.", "HSE06 relaxation in our DFT code, 5 runs (270 to 271 atoms): 19 to 95 s each on one H200.", "HSE06 single point with a search for lower states in our DFT code, 4 runs (270 to 271 atoms): 34 to 44 s each on one H200.", "HSE06 relaxation in our DFT code, 3 runs (270 to 271 atoms): 263 to 891 s each on 16 vCPUs (AMD EPYC, Intel Xeon).", "HISS single point with a search for lower states in our DFT code (270 atoms): 59 s on one H200.", "HISS single point with a search for lower states in our DFT code, 2 runs (270 to 271 atoms): 54 to 63 s each on one H100.", "TASK single point with a search for lower states in our DFT code, 2 runs (270 atoms): 129 to 257 s each on 16 vCPUs (AMD EPYC).", "HSE06 single point with a search for lower states in our DFT code (271 atoms): 839 s on 32 vCPUs (Intel Xeon).", "r²SCAN relaxation in our DFT code (270 atoms): 13 s on one H100.", "r²SCAN displacements of hydrogen in our DFT code (271 atoms): 705 s on 16 vCPUs (Intel Xeon)."]}